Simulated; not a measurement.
{"material": "amorphous Sr₀.₆Si₀.₄O₁.₄ on GaN", "family": "amorphous insulators on GaN and silicon carbide", "design": {"channel": "GaN", "host": "Sr", "guest": "Si", "share": 0.4, "nitrogen": 0}, "what": "one periodic stack of amorphous Sr₀.₆Si₀.₄O₁.₄ and GaN(0001), with two interfaces", "formula": "Ga120Sr28H18N120O75Si19", "method": "Quenched from the melt with the learned potential PET-MAD, and partly relaxed in r²SCAN with the channel's inner planes held. The barriers use this stack's line-up, HSE06 edges for the channel, and dielectric-dependent PBE0 edges for the vibrating glass. The channel is two mirrored halves, whose backs are capped with hydrogen and face each other across a gap.", "check_against_measurements": {"summary": "Barriers for holes were compared with 18 photoemission values from three groups, mostly of simple oxides on GaN. A change of insulator within one group's values was 0.63 eV off, against 1.03 eV for predicting no change, but among the metal oxides alone it was hardly better than predicting no change. Barriers for electrons failed the same check (1.6 eV off, no better than no change), and oxynitrides, the interface's own dipole and the other properties are unchecked.", "properties": {"barrier for holes": {"bar": "missed, with an error in a change of 0.63 eV, where 0.5 was allowed and predicting no change gives 1.03", "least_change_taken_as_resolved": "0.65 eV"}}, "failed": {"barrier for electrons": "an error in a change of 1.63 eV, against a bar of 0.50 and 1.60 for predicting no change"}}, "known_limit": "Against 12 measured cases on GaN and SiC, ten of this method's conduction edges were within about 0.8 eV, as often high as low. MgO's was about 3 eV too low, and that of an oxide of Al and Ti 1.5 eV too high. So a change in the barrier for electrons between insulators was no better than predicting none.", "caveats": ["By our own rule, a cell is partly crystallised if its cations' strongest Bragg peak is over half a perfect crystal's. Glassy ones have 0.15 to 0.4 of it, and some lie between.", "The hybrid's gaps of these glasses can miss those of real films by about 2 eV either way. Silica's is 9.9 eV against a measured 8.9 (Afanas'ev and Stesmans, 2000), and MgO's barriers on GaN are 2.3 eV for holes and 0.1 for electrons, against a measured 1.2 and 2.8 (Supardan and colleagues, 2019)."], "quench_ps": 13.8, "partly_crystallised": false, "strongest_bragg_peak_of_the_cations": 0.27, "barriers_ev": {"electrons": 2.414, "holes": 0.798}, "r2scan_gap_at_one_k_point_ev": 1.2, "largest_force_left_ev_angstrom": 0.31, "structure_from_learned_potential": {"lattice_angstrom": [[9.567, 5.524, 0.0], [-9.567, 5.524, 0.0], [0.0, 0.0, 49.311]], "sites_fractional": [["Ga", 0.0041, 0.5007, 0.5674], ["Ga", 0.1672, 0.8322, 0.5712], ["Ga", 0.0092, 0.0097, 0.571], ["Ga", 0.1704, 0.338, 0.5676], ["Ga", 0.3411, 0.6703, 0.5699], ["Ga", 0.3367, 0.1707, 0.5691], ["Ga", 0.504, 0.5022, 0.566], ["Ga", 0.6736, 0.8385, 0.5668], ["Ga", 0.5038, 0.0034, 0.5673], ["Ga", 0.6715, 0.3349, 0.567], ["Ga", 0.8369, 0.6676, 0.5685], ["Ga", 0.8337, 0.1695, 0.5688], ["N", 0.1745, 0.6705, 0.5566], ["N", 0.3321, 0.9999, 0.5573], ["N", 0.1709, 0.1706, 0.5553], ["N", 0.3365, 0.504, 0.5553], ["N", 0.5039, 0.8364, 0.5555], ["N", 0.5034, 0.3344, 0.5556], ["N", 0.6736, 0.6703, 0.5548], ["N", 0.8416, 0.006, 0.5568], ["N", 0.6695, 0.1684, 0.5542], ["N", 0.8372, 0.5017, 0.5549], ["N", 0.0042, 0.8396, 0.5576], ["N", 0.0014, 0.3334, 0.5558], ["Ga", 0.1685, 0.6679, 0.5167], ["Ga", 0.3323, 0.9995, 0.5169], ["Ga", 0.1668, 0.1666, 0.5162], ["Ga", 0.3333, 0.5009, 0.5159], ["Ga", 0.4999, 0.8332, 0.5161], ["Ga", 0.5, 0.3328, 0.5159], ["Ga", 0.6683, 0.6673, 0.5156], ["Ga", 0.8354, 0.0013, 0.5166], ["Ga", 0.6672, 0.1668, 0.5155], ["Ga", 0.8337, 0.5003, 0.5158], ["Ga", 0.001, 0.8348, 0.5172], ["Ga", 0.9999, 0.3331, 0.5161], ["N", 0.0, 0.5, 0.5033], ["N", 0.1667, 0.8333, 0.5033], ["N", 0.0, 0.0, 0.5033], ["N", 0.1667, 0.3333, 0.5033], ["N", 0.3333, 0.6667, 0.5033], ["N", 0.3333, 0.1667, 0.5033], ["N", 0.5, 0.5, 0.5033], ["N", 0.6667, 0.8333, 0.5033], ["N", 0.5, 0.0, 0.5033], ["N", 0.6667, 0.3333, 0.5033], ["N", 0.8333, 0.6667, 0.5033], ["N", 0.8333, 0.1667, 0.5033], ["Ga", 0.0, 0.5, 0.4637], ["Ga", 0.1667, 0.8333, 0.4637], ["Ga", 0.0, 0.0, 0.4637], ["Ga", 0.1667, 0.3333, 0.4637], ["Ga", 0.3333, 0.6667, 0.4637], ["Ga", 0.3333, 0.1667, 0.4637], ["Ga", 0.5, 0.5, 0.4637], ["Ga", 0.6667, 0.8333, 0.4637], ["Ga", 0.5, 0.0, 0.4637], ["Ga", 0.6667, 0.3333, 0.4637], ["Ga", 0.8333, 0.6667, 0.4637], ["Ga", 0.8333, 0.1667, 0.4637], ["N", 0.1667, 0.6667, 0.4507], ["N", 0.3333, 1.0, 0.4507], ["N", 0.1667, 0.1667, 0.4507], ["N", 0.3333, 0.5, 0.4507], ["N", 0.5, 0.8333, 0.4507], ["N", 0.5, 0.3333, 0.4507], ["N", 0.6667, 0.6667, 0.4507], ["N", 0.8333, 1.0, 0.4507], ["N", 0.6667, 0.1667, 0.4507], ["N", 0.8333, 0.5, 0.4507], ["N", 0.0, 0.8333, 0.4507], ["N", 1.0, 0.3333, 0.4507], ["Ga", 0.1667, 0.6667, 0.411], ["Ga", 0.3333, 1.0, 0.411], ["Ga", 0.1667, 0.1667, 0.411], ["Ga", 0.3333, 0.5, 0.411], ["Ga", 0.5, 0.8333, 0.411], ["Ga", 0.5, 0.3333, 0.411], ["Ga", 0.6667, 0.6667, 0.411], ["Ga", 0.8333, 1.0, 0.411], ["Ga", 0.6667, 0.1667, 0.411], ["Ga", 0.8333, 0.5, 0.411], ["Ga", 0.0, 0.8333, 0.411], ["Ga", 1.0, 0.3333, 0.411], ["N", 0.0, 0.5, 0.398], ["N", 0.1667, 0.8333, 0.398], ["N", 0.0, 0.0, 0.398], ["N", 0.1667, 0.3333, 0.398], ["N", 0.3333, 0.6667, 0.398], ["N", 0.3333, 0.1667, 0.398], ["N", 0.5, 0.5, 0.398], ["N", 0.6667, 0.8333, 0.398], ["N", 0.5, 0.0, 0.398], ["N", 0.6667, 0.3333, 0.398], ["N", 0.8333, 0.6667, 0.398], ["N", 0.8333, 0.1667, 0.398], ["Ga", 0.0, 0.5, 0.3583], ["Ga", 0.1667, 0.8333, 0.3583], ["Ga", 0.0, 0.0, 0.3583], ["Ga", 0.1667, 0.3333, 0.3583], ["Ga", 0.3333, 0.6667, 0.3583], ["Ga", 0.3333, 0.1667, 0.3583], ["Ga", 0.5, 0.5, 0.3583], ["Ga", 0.6667, 0.8333, 0.3583], ["Ga", 0.5, 0.0, 0.3583], ["Ga", 0.6667, 0.3333, 0.3583], ["Ga", 0.8333, 0.6667, 0.3583], ["Ga", 0.8333, 0.1667, 0.3583], ["N", 0.1667, 0.6667, 0.3453], ["N", 0.3333, 1.0, 0.3453], ["N", 0.1667, 0.1667, 0.3453], ["N", 0.3333, 0.5, 0.3453], ["N", 0.5, 0.8333, 0.3453], ["N", 0.5, 0.3333, 0.3453], ["N", 0.6667, 0.6667, 0.3453], ["N", 0.8333, 1.0, 0.3453], ["N", 0.6667, 0.1667, 0.3453], ["N", 0.8333, 0.5, 0.3453], ["N", 0.0, 0.8333, 0.3453], ["N", 1.0, 0.3333, 0.3453], ["H", 0.3333, 1.0, 0.3247], ["H", 0.1667, 0.1667, 0.3247], ["H", 0.3333, 0.5, 0.3247], ["H", 0.5, 0.8333, 0.3247], ["H", 0.6667, 0.6667, 0.3247], ["H", 0.6667, 0.1667, 0.3247], ["H", 0.8333, 0.5, 0.3247], ["H", 0.0, 0.8333, 0.3247], ["H", 1.0, 0.3333, 0.3247], ["Ga", 0.9944, 0.4921, 0.0015], ["Ga", 0.161, 0.8259, 0.0027], ["Ga", 0.0005, 0.998, 0.002], ["Ga", 0.1633, 0.3311, 0.0002], ["Ga", 0.3286, 0.6615, 0.003], ["Ga", 0.3302, 0.1652, 0.9994], ["Ga", 0.4974, 0.496, 0.0014], ["Ga", 0.6642, 0.829, 0.0011], ["Ga", 0.492, 0.9914, 0.9959], ["Ga", 0.6661, 0.3316, 0.9957], ["Ga", 0.8315, 0.6641, 0.0032], ["Ga", 0.8314, 0.159, 0.9964], ["N", 0.161, 0.6597, 0.0152], ["N", 0.3296, 0.9976, 0.0118], ["N", 0.1671, 0.1667, 0.0139], ["N", 0.3306, 0.4948, 0.0134], ["N", 0.4976, 0.8308, 0.0126], ["N", 0.4991, 0.3286, 0.0118], ["N", 0.6627, 0.6627, 0.0147], ["N", 0.8312, 0.995, 0.0129], ["N", 0.6623, 0.1613, 0.01], ["N", 0.829, 0.4944, 0.0129], ["N", 0.9977, 0.831, 0.0143], ["N", 0.9949, 0.326, 0.0126], ["Ga", 0.1656, 0.6655, 0.0539], ["Ga", 0.3342, 0.0006, 0.0521], ["Ga", 0.1676, 0.1672, 0.053], ["Ga", 0.3329, 0.4987, 0.0531], ["Ga", 0.5003, 0.8344, 0.0525], ["Ga", 0.5008, 0.3323, 0.052], ["Ga", 0.6659, 0.6665, 0.0535], ["Ga", 0.833, 0.0003, 0.0525], ["Ga", 0.6662, 0.1661, 0.0505], ["Ga", 0.8321, 0.498, 0.0526], ["Ga", 0.9999, 0.8334, 0.0536], ["Ga", 0.9989, 0.3315, 0.0523], ["N", 0.0, 0.5, 0.0656], ["N", 0.1667, 0.8333, 0.0656], ["N", 0.0, 0.0, 0.0656], ["N", 0.1667, 0.3333, 0.0656], ["N", 0.3333, 0.6667, 0.0656], ["N", 0.3333, 0.1667, 0.0656], ["N", 0.5, 0.5, 0.0656], ["N", 0.6667, 0.8333, 0.0656], ["N", 0.5, 0.0, 0.0656], ["N", 0.6667, 0.3333, 0.0656], ["N", 0.8333, 0.6667, 0.0656], ["N", 0.8333, 0.1667, 0.0656], ["Ga", 0.0, 0.5, 0.1053], ["Ga", 0.1667, 0.8333, 0.1053], ["Ga", 0.0, 0.0, 0.1053], ["Ga", 0.1667, 0.3333, 0.1053], ["Ga", 0.3333, 0.6667, 0.1053], ["Ga", 0.3333, 0.1667, 0.1053], ["Ga", 0.5, 0.5, 0.1053], ["Ga", 0.6667, 0.8333, 0.1053], ["Ga", 0.5, 0.0, 0.1053], ["Ga", 0.6667, 0.3333, 0.1053], ["Ga", 0.8333, 0.6667, 0.1053], ["Ga", 0.8333, 0.1667, 0.1053], ["N", 0.1667, 0.6667, 0.1183], ["N", 0.3333, 1.0, 0.1183], ["N", 0.1667, 0.1667, 0.1183], ["N", 0.3333, 0.5, 0.1183], ["N", 0.5, 0.8333, 0.1183], ["N", 0.5, 0.3333, 0.1183], ["N", 0.6667, 0.6667, 0.1183], ["N", 0.8333, 1.0, 0.1183], ["N", 0.6667, 0.1667, 0.1183], ["N", 0.8333, 0.5, 0.1183], ["N", 0.0, 0.8333, 0.1183], ["N", 1.0, 0.3333, 0.1183], ["Ga", 0.1667, 0.6667, 0.158], ["Ga", 0.3333, 1.0, 0.158], ["Ga", 0.1667, 0.1667, 0.158], ["Ga", 0.3333, 0.5, 0.158], ["Ga", 0.5, 0.8333, 0.158], ["Ga", 0.5, 0.3333, 0.158], ["Ga", 0.6667, 0.6667, 0.158], ["Ga", 0.8333, 1.0, 0.158], ["Ga", 0.6667, 0.1667, 0.158], ["Ga", 0.8333, 0.5, 0.158], ["Ga", 0.0, 0.8333, 0.158], ["Ga", 1.0, 0.3333, 0.158], ["N", 0.0, 0.5, 0.171], ["N", 0.1667, 0.8333, 0.171], ["N", 0.0, 0.0, 0.171], ["N", 0.1667, 0.3333, 0.171], ["N", 0.3333, 0.6667, 0.171], ["N", 0.3333, 0.1667, 0.171], ["N", 0.5, 0.5, 0.171], ["N", 0.6667, 0.8333, 0.171], ["N", 0.5, 0.0, 0.171], ["N", 0.6667, 0.3333, 0.171], ["N", 0.8333, 0.6667, 0.171], ["N", 0.8333, 0.1667, 0.171], ["Ga", 0.0, 0.5, 0.2107], ["Ga", 0.1667, 0.8333, 0.2107], ["Ga", 0.0, 0.0, 0.2107], ["Ga", 0.1667, 0.3333, 0.2107], ["Ga", 0.3333, 0.6667, 0.2107], ["Ga", 0.3333, 0.1667, 0.2107], ["Ga", 0.5, 0.5, 0.2107], ["Ga", 0.6667, 0.8333, 0.2107], ["Ga", 0.5, 0.0, 0.2107], ["Ga", 0.6667, 0.3333, 0.2107], ["Ga", 0.8333, 0.6667, 0.2107], ["Ga", 0.8333, 0.1667, 0.2107], ["N", 0.1667, 0.6667, 0.2237], ["N", 0.3333, 1.0, 0.2237], ["N", 0.1667, 0.1667, 0.2237], ["N", 0.3333, 0.5, 0.2237], ["N", 0.5, 0.8333, 0.2237], ["N", 0.5, 0.3333, 0.2237], ["N", 0.6667, 0.6667, 0.2237], ["N", 0.8333, 1.0, 0.2237], ["N", 0.6667, 0.1667, 0.2237], ["N", 0.8333, 0.5, 0.2237], ["N", 0.0, 0.8333, 0.2237], ["N", 1.0, 0.3333, 0.2237], ["H", 0.3333, 1.0, 0.2443], ["H", 0.1667, 0.1667, 0.2443], ["H", 0.3333, 0.5, 0.2443], ["H", 0.5, 0.8333, 0.2443], ["H", 0.6667, 0.6667, 0.2443], ["H", 0.6667, 0.1667, 0.2443], ["H", 0.8333, 0.5, 0.2443], ["H", 0.0, 0.8333, 0.2443], ["H", 1.0, 0.3333, 0.2443], ["O", 0.1638, 0.6648, 0.9228], ["O", 0.7104, 0.9645, 0.8238], ["O", 0.2826, 0.9197, 0.6868], ["Sr", 0.9946, 0.1309, 0.7103], ["Si", 0.82, 0.3728, 0.8779], ["Sr", 0.8633, 0.5503, 0.9308], ["O", 0.0012, 0.4691, 0.7569], ["O", 0.064, 0.2624, 0.7553], ["Sr", 0.7378, 0.9094, 0.7716], ["O", 0.1394, 0.7923, 0.6089], ["O", 0.7562, 0.9164, 0.7225], ["O", 0.9839, 0.0284, 0.8178], ["Si", 0.4901, 0.6568, 0.6734], ["Si", 0.3771, 0.0292, 0.8732], ["O", 0.3899, 0.2922, 0.7563], ["O", 0.9237, 0.8182, 0.7714], ["O", 0.668, 0.3121, 0.6044], ["Sr", 0.6891, 0.0504, 0.8703], ["Sr", 0.4524, 0.7521, 0.9304], ["O", 0.3084, 0.1755, 0.96], ["O", 0.6185, 0.2603, 0.7616], ["Sr", 0.6613, 0.7197, 0.8777], ["O", 0.7224, 0.4317, 0.891], ["O", 0.8717, 0.2546, 0.7912], ["Si", 0.325, 0.3377, 0.674], ["O", 0.8432, 0.7281, 0.7209], ["O", 0.1727, 0.3514, 0.8642], ["Si", 0.1574, 0.1675, 0.9518], ["Si", 0.6613, 0.17, 0.6167], ["Si", 0.0774, 0.5804, 0.7319], ["O", 0.6675, 0.822, 0.6041], ["O", 0.8551, 0.8663, 0.6773], ["O", 0.5725, 0.1218, 0.7155], ["Sr", 0.2651, 0.9605, 0.9326], ["O", 0.1364, 0.7794, 0.9661], ["O", 0.4596, 0.9623, 0.9595], ["Sr", 0.0901, 0.384, 0.9131], ["Sr", 0.6443, 0.4668, 0.6365], ["Si", 0.1894, 0.2029, 0.6173], ["O", 0.5755, 0.6672, 0.6456], ["O", 0.6478, 0.9038, 0.9066], ["O", 0.0396, 0.0173, 0.9651], ["Sr", 0.3394, 0.4761, 0.7457], ["Sr", 0.1417, 0.1099, 0.8683], ["Si", 0.6672, 0.6566, 0.9543], ["O", 0.9368, 0.2224, 0.6699], ["O", 0.3886, 0.3631, 0.8875], ["O", 0.9705, 0.6051, 0.6487], ["O", 0.6747, 0.3475, 0.9585], ["Sr", 0.0328, 0.3946, 0.8299], ["O", 0.5243, 0.5347, 0.6028], ["O", 0.8362, 0.1354, 0.9603], ["O", 0.8008, 0.1648, 0.606], ["Sr", 0.4261, 0.8568, 0.7181], ["Sr", 0.0949, 0.4298, 0.6466], ["O", 0.367, 0.1338, 0.8516], ["O", 0.7597, 0.7602, 0.8288], ["Sr", 0.1453, 0.0734, 0.7813], ["O", 0.6821, 0.6436, 0.9222], ["O", 0.0138, 0.5153, 0.6045], ["O", 0.3795, 0.0968, 0.7875], ["O", 0.5223, 0.0314, 0.6042], ["Sr", 0.853, 0.9722, 0.9314], ["Sr", 0.8368, 0.0138, 0.6415], ["O", 0.2413, 0.6275, 0.7315], ["Si", 0.7619, 0.7997, 0.7043], ["Sr", 0.7125, 0.6062, 0.7899], ["Sr", 0.4998, 0.3483, 0.9261], ["Si", 0.5323, 0.6772, 0.6143], ["O", 0.1208, 0.1491, 0.9199], ["O", 0.2866, 0.6399, 0.9665], ["O", 0.9803, 0.4954, 0.8732], ["O", 0.2488, 0.2801, 0.7025], ["O", 0.3884, 0.6788, 0.6076], ["O", 0.865, 0.9612, 0.8662], ["Sr", 0.4535, 0.7069, 0.8164], ["Sr", 0.381, 0.9138, 0.6451], ["O", 0.0868, 0.9694, 0.7312], ["Sr", 0.6578, 0.1442, 0.9353], ["O", 0.2098, 0.2426, 0.6497], ["O", 0.9988, 0.5227, 0.7032], ["O", 0.5217, 0.5204, 0.9639], ["O", 0.5595, 0.3631, 0.8019], ["Si", 0.4787, 0.2545, 0.7774], ["O", 0.1629, 0.309, 0.9626], ["O", 0.3481, 0.5002, 0.6715], ["O", 0.5442, 0.6647, 0.7741], ["O", 0.2156, 0.9254, 0.8843], ["O", 0.5969, 0.6696, 0.6978], ["O", 0.0407, 0.0589, 0.6091], ["O", 0.7473, 0.2879, 0.8497], ["O", 0.1742, 0.3329, 0.6051], ["Si", 0.944, 0.3024, 0.7622], ["O", 0.8565, 0.6444, 0.6053], ["O", 0.3202, 0.1901, 0.606], ["O", 0.6595, 0.7963, 0.9631], ["O", 0.5889, 0.0064, 0.7623], ["O", 0.4679, 0.3369, 0.6708], ["Si", 0.9803, 0.812, 0.7421], ["O", 0.4515, 0.7766, 0.6736], ["Sr", 0.6206, 0.1319, 0.8093], ["Si", 0.8373, 0.9305, 0.8333], ["Si", 0.6447, 0.147, 0.7449], ["Sr", 0.0379, 0.7645, 0.6854], ["O", 0.8167, 0.2204, 0.7383], ["Si", 0.9956, 0.6436, 0.6172], ["Sr", 0.3488, 0.1302, 0.713], ["O", 0.6436, 0.1611, 0.6487], ["O", 0.336, 0.5764, 0.8935], ["Sr", 0.2107, 0.7026, 0.8693], ["O", 0.0109, 0.5043, 0.9632], ["O", 0.8129, 0.6738, 0.9661], ["O", 0.0603, 0.7207, 0.7389], ["Si", 0.1536, 0.649, 0.9552], ["Si", 0.3364, 0.4606, 0.8726], ["O", 0.4683, 0.11, 0.901], ["Sr", 0.5464, 0.3631, 0.8515], ["Sr", 0.7879, 0.2934, 0.689], ["O", 0.8345, 0.266, 0.8996], ["O", 0.4573, 0.5437, 0.8494], ["O", 0.4402, 0.9379, 0.8591], ["O", 0.222, 0.6138, 0.8265]]}, "structure_after_r2scan": {"lattice_angstrom": [[9.567, 5.524, 0.0], [-9.567, 5.524, 0.0], [0.0, 0.0, 49.311]], "sites_fractional": [["Ga", 0.0027, 0.5008, 0.5681], ["Ga", 0.1681, 0.8333, 0.5696], ["Ga", 0.0064, 0.007, 0.5706], ["Ga", 0.1681, 0.3376, 0.5679], ["Ga", 0.338, 0.6686, 0.57], ["Ga", 0.3357, 0.1722, 0.5698], ["Ga", 0.5032, 0.5029, 0.566], ["Ga", 0.6707, 0.8356, 0.5686], ["Ga", 0.5019, 0.002, 0.5686], ["Ga", 0.6699, 0.3346, 0.5663], ["Ga", 0.8383, 0.6679, 0.5704], ["Ga", 0.8305, 0.1684, 0.5704], ["N", 0.1728, 0.6689, 0.5561], ["N", 0.3333, 0.0028, 0.5573], ["N", 0.1693, 0.17, 0.5555], ["N", 0.3344, 0.5029, 0.5553], ["N", 0.5029, 0.8358, 0.5561], ["N", 0.5014, 0.3347, 0.5555], ["N", 0.6747, 0.6707, 0.5556], ["N", 0.8375, 0.0042, 0.5577], ["N", 0.6678, 0.1662, 0.5546], ["N", 0.8368, 0.5028, 0.5553], ["N", 0.0029, 0.8386, 0.5572], ["N", 0.998, 0.332, 0.5564], ["Ga", 0.1681, 0.6673, 0.5165], ["Ga", 0.333, 0.0003, 0.5169], ["Ga", 0.1668, 0.1667, 0.5164], ["Ga", 0.3328, 0.5006, 0.516], ["Ga", 0.5001, 0.8335, 0.5165], ["Ga", 0.4996, 0.3328, 0.5159], ["Ga", 0.669, 0.6678, 0.5162], ["Ga", 0.8345, 0.0011, 0.5171], ["Ga", 0.667, 0.1662, 0.5158], ["Ga", 0.834, 0.5011, 0.5161], ["Ga", 0.0, 0.8341, 0.5171], ["Ga", 0.9991, 0.3328, 0.5165], ["N", 0.0, 0.5, 0.5033], ["N", 0.1667, 0.8333, 0.5033], ["N", 0.0, 0.0, 0.5033], ["N", 0.1667, 0.3333, 0.5033], ["N", 0.3333, 0.6667, 0.5033], ["N", 0.3333, 0.1667, 0.5033], ["N", 0.5, 0.5, 0.5033], ["N", 0.6667, 0.8333, 0.5033], ["N", 0.5, 0.0, 0.5033], ["N", 0.6667, 0.3333, 0.5033], ["N", 0.8333, 0.6667, 0.5033], ["N", 0.8333, 0.1667, 0.5033], ["Ga", 0.0, 0.5, 0.4637], ["Ga", 0.1667, 0.8333, 0.4637], ["Ga", 0.0, 0.0, 0.4637], ["Ga", 0.1667, 0.3333, 0.4637], ["Ga", 0.3333, 0.6667, 0.4637], ["Ga", 0.3333, 0.1667, 0.4637], ["Ga", 0.5, 0.5, 0.4637], ["Ga", 0.6667, 0.8333, 0.4637], ["Ga", 0.5, 0.0, 0.4637], ["Ga", 0.6667, 0.3333, 0.4637], ["Ga", 0.8333, 0.6667, 0.4637], ["Ga", 0.8333, 0.1667, 0.4637], ["N", 0.1667, 0.6667, 0.4507], ["N", 0.3333, 1.0, 0.4507], ["N", 0.1667, 0.1667, 0.4507], ["N", 0.3333, 0.5, 0.4507], ["N", 0.5, 0.8333, 0.4507], ["N", 0.5, 0.3333, 0.4507], ["N", 0.6667, 0.6667, 0.4507], ["N", 0.8333, 1.0, 0.4507], ["N", 0.6667, 0.1667, 0.4507], ["N", 0.8333, 0.5, 0.4507], ["N", 0.0, 0.8333, 0.4507], ["N", 1.0, 0.3333, 0.4507], ["Ga", 0.1667, 0.6667, 0.411], ["Ga", 0.3333, 1.0, 0.411], ["Ga", 0.1667, 0.1667, 0.411], ["Ga", 0.3333, 0.5, 0.411], ["Ga", 0.5, 0.8333, 0.411], ["Ga", 0.5, 0.3333, 0.411], ["Ga", 0.6667, 0.6667, 0.411], ["Ga", 0.8333, 1.0, 0.411], ["Ga", 0.6667, 0.1667, 0.411], ["Ga", 0.8333, 0.5, 0.411], ["Ga", 0.0, 0.8333, 0.411], ["Ga", 1.0, 0.3333, 0.411], ["N", 0.0, 0.5, 0.398], ["N", 0.1667, 0.8333, 0.398], ["N", 0.0, 0.0, 0.398], ["N", 0.1667, 0.3333, 0.398], ["N", 0.3333, 0.6667, 0.398], ["N", 0.3333, 0.1667, 0.398], ["N", 0.5, 0.5, 0.398], ["N", 0.6667, 0.8333, 0.398], ["N", 0.5, 0.0, 0.398], ["N", 0.6667, 0.3333, 0.398], ["N", 0.8333, 0.6667, 0.398], ["N", 0.8333, 0.1667, 0.398], ["Ga", 0.0, 0.5, 0.3583], ["Ga", 0.1667, 0.8333, 0.3583], ["Ga", 0.0, 0.0, 0.3583], ["Ga", 0.1667, 0.3333, 0.3583], ["Ga", 0.3333, 0.6667, 0.3583], ["Ga", 0.3333, 0.1667, 0.3583], ["Ga", 0.5, 0.5, 0.3583], ["Ga", 0.6667, 0.8333, 0.3583], ["Ga", 0.5, 0.0, 0.3583], ["Ga", 0.6667, 0.3333, 0.3583], ["Ga", 0.8333, 0.6667, 0.3583], ["Ga", 0.8333, 0.1667, 0.3583], ["N", 0.1667, 0.6667, 0.3453], ["N", 0.3333, 1.0, 0.3453], ["N", 0.1667, 0.1667, 0.3453], ["N", 0.3333, 0.5, 0.3453], ["N", 0.5, 0.8333, 0.3453], ["N", 0.5, 0.3333, 0.3453], ["N", 0.6667, 0.6667, 0.3453], ["N", 0.8333, 1.0, 0.3453], ["N", 0.6667, 0.1667, 0.3453], ["N", 0.8333, 0.5, 0.3453], ["N", 0.0, 0.8333, 0.3453], ["N", 1.0, 0.3333, 0.3453], ["H", 0.3333, 1.0, 0.3247], ["H", 0.1667, 0.1667, 0.3247], ["H", 0.3333, 0.5, 0.3247], ["H", 0.5, 0.8333, 0.3247], ["H", 0.6667, 0.6667, 0.3247], ["H", 0.6667, 0.1667, 0.3247], ["H", 0.8333, 0.5, 0.3247], ["H", 0.0, 0.8333, 0.3247], ["H", 1.0, 0.3333, 0.3247], ["Ga", 0.9958, 0.4953, 0.0011], ["Ga", 0.1627, 0.8297, 0.003], ["Ga", 0.0002, 0.9998, 0.0009], ["Ga", 0.1641, 0.3327, 0.9999], ["Ga", 0.3293, 0.6635, 0.0028], ["Ga", 0.3312, 0.167, 0.9998], ["Ga", 0.4989, 0.4992, 0.0011], ["Ga", 0.6657, 0.832, 0.0004], ["Ga", 0.4935, 0.995, 0.996], ["Ga", 0.6666, 0.3339, 0.996], ["Ga", 0.8323, 0.6664, 0.003], ["Ga", 0.8316, 0.1614, 0.9961], ["N", 0.162, 0.6623, 0.0151], ["N", 0.3313, 0.0002, 0.0122], ["N", 0.1666, 0.1677, 0.0136], ["N", 0.3313, 0.4968, 0.0132], ["N", 0.4987, 0.8327, 0.0123], ["N", 0.4995, 0.3316, 0.0119], ["N", 0.6637, 0.6657, 0.0145], ["N", 0.8321, 0.9973, 0.0126], ["N", 0.6633, 0.1638, 0.0102], ["N", 0.8306, 0.4972, 0.0129], ["N", 0.9985, 0.8341, 0.0141], ["N", 0.9963, 0.329, 0.0122], ["Ga", 0.1655, 0.6656, 0.0538], ["Ga", 0.3346, 0.001, 0.0522], ["Ga", 0.1671, 0.1671, 0.0528], ["Ga", 0.3329, 0.4989, 0.0528], ["Ga", 0.5006, 0.8347, 0.0522], ["Ga", 0.5008, 0.3328, 0.0519], ["Ga", 0.666, 0.667, 0.0533], ["Ga", 0.8332, 0.0004, 0.0522], ["Ga", 0.6663, 0.1663, 0.0505], ["Ga", 0.8323, 0.4983, 0.0525], ["Ga", 0.9998, 0.834, 0.0534], ["Ga", 0.9989, 0.3318, 0.052], ["N", 0.0, 0.5, 0.0656], ["N", 0.1667, 0.8333, 0.0656], ["N", 0.0, 0.0, 0.0656], ["N", 0.1667, 0.3333, 0.0656], ["N", 0.3333, 0.6667, 0.0656], ["N", 0.3333, 0.1667, 0.0656], ["N", 0.5, 0.5, 0.0656], ["N", 0.6667, 0.8333, 0.0656], ["N", 0.5, 0.0, 0.0656], ["N", 0.6667, 0.3333, 0.0656], ["N", 0.8333, 0.6667, 0.0656], ["N", 0.8333, 0.1667, 0.0656], ["Ga", 0.0, 0.5, 0.1053], ["Ga", 0.1667, 0.8333, 0.1053], ["Ga", 0.0, 0.0, 0.1053], ["Ga", 0.1667, 0.3333, 0.1053], ["Ga", 0.3333, 0.6667, 0.1053], ["Ga", 0.3333, 0.1667, 0.1053], ["Ga", 0.5, 0.5, 0.1053], ["Ga", 0.6667, 0.8333, 0.1053], ["Ga", 0.5, 0.0, 0.1053], ["Ga", 0.6667, 0.3333, 0.1053], ["Ga", 0.8333, 0.6667, 0.1053], ["Ga", 0.8333, 0.1667, 0.1053], ["N", 0.1667, 0.6667, 0.1183], ["N", 0.3333, 1.0, 0.1183], ["N", 0.1667, 0.1667, 0.1183], ["N", 0.3333, 0.5, 0.1183], ["N", 0.5, 0.8333, 0.1183], ["N", 0.5, 0.3333, 0.1183], ["N", 0.6667, 0.6667, 0.1183], ["N", 0.8333, 1.0, 0.1183], ["N", 0.6667, 0.1667, 0.1183], ["N", 0.8333, 0.5, 0.1183], ["N", 0.0, 0.8333, 0.1183], ["N", 1.0, 0.3333, 0.1183], ["Ga", 0.1667, 0.6667, 0.158], ["Ga", 0.3333, 1.0, 0.158], ["Ga", 0.1667, 0.1667, 0.158], ["Ga", 0.3333, 0.5, 0.158], ["Ga", 0.5, 0.8333, 0.158], ["Ga", 0.5, 0.3333, 0.158], ["Ga", 0.6667, 0.6667, 0.158], ["Ga", 0.8333, 1.0, 0.158], ["Ga", 0.6667, 0.1667, 0.158], ["Ga", 0.8333, 0.5, 0.158], ["Ga", 0.0, 0.8333, 0.158], ["Ga", 1.0, 0.3333, 0.158], ["N", 0.0, 0.5, 0.171], ["N", 0.1667, 0.8333, 0.171], ["N", 0.0, 0.0, 0.171], ["N", 0.1667, 0.3333, 0.171], ["N", 0.3333, 0.6667, 0.171], ["N", 0.3333, 0.1667, 0.171], ["N", 0.5, 0.5, 0.171], ["N", 0.6667, 0.8333, 0.171], ["N", 0.5, 0.0, 0.171], ["N", 0.6667, 0.3333, 0.171], ["N", 0.8333, 0.6667, 0.171], ["N", 0.8333, 0.1667, 0.171], ["Ga", 0.0, 0.5, 0.2107], ["Ga", 0.1667, 0.8333, 0.2107], ["Ga", 0.0, 0.0, 0.2107], ["Ga", 0.1667, 0.3333, 0.2107], ["Ga", 0.3333, 0.6667, 0.2107], ["Ga", 0.3333, 0.1667, 0.2107], ["Ga", 0.5, 0.5, 0.2107], ["Ga", 0.6667, 0.8333, 0.2107], ["Ga", 0.5, 0.0, 0.2107], ["Ga", 0.6667, 0.3333, 0.2107], ["Ga", 0.8333, 0.6667, 0.2107], ["Ga", 0.8333, 0.1667, 0.2107], ["N", 0.1667, 0.6667, 0.2237], ["N", 0.3333, 1.0, 0.2237], ["N", 0.1667, 0.1667, 0.2237], ["N", 0.3333, 0.5, 0.2237], ["N", 0.5, 0.8333, 0.2237], ["N", 0.5, 0.3333, 0.2237], ["N", 0.6667, 0.6667, 0.2237], ["N", 0.8333, 1.0, 0.2237], ["N", 0.6667, 0.1667, 0.2237], ["N", 0.8333, 0.5, 0.2237], ["N", 0.0, 0.8333, 0.2237], ["N", 1.0, 0.3333, 0.2237], ["H", 0.3333, 1.0, 0.2443], ["H", 0.1667, 0.1667, 0.2443], ["H", 0.3333, 0.5, 0.2443], ["H", 0.5, 0.8333, 0.2443], ["H", 0.6667, 0.6667, 0.2443], ["H", 0.6667, 0.1667, 0.2443], ["H", 0.8333, 0.5, 0.2443], ["H", 0.0, 0.8333, 0.2443], ["H", 1.0, 0.3333, 0.2443], ["O", 0.1724, 0.6834, 0.9229], ["O", 0.7173, 0.897, 0.8277], ["O", 0.2543, 0.9113, 0.6894], ["Sr", 0.9461, 0.1012, 0.7131], ["Si", 0.8178, 0.3531, 0.8818], ["Sr", 0.8656, 0.5568, 0.9303], ["O", 0.983, 0.4357, 0.7602], ["O", 0.9812, 0.1849, 0.7615], ["Sr", 0.7153, 0.928, 0.7743], ["O", 0.1517, 0.8008, 0.6068], ["O", 0.7016, 0.8947, 0.7247], ["O", 0.0008, 0.995, 0.8257], ["Si", 0.449, 0.6323, 0.6742], ["Si", 0.3908, 0.038, 0.8717], ["O", 0.3773, 0.3291, 0.7577], ["O", 0.8696, 0.8056, 0.7746], ["O", 0.6578, 0.3077, 0.603], ["Sr", 0.7021, 0.043, 0.8658], ["Sr", 0.4518, 0.7676, 0.9302], ["O", 0.3094, 0.1746, 0.9608], ["O", 0.5806, 0.2624, 0.7611], ["Sr", 0.6351, 0.7157, 0.8795], ["O", 0.7099, 0.3887, 0.898], ["O", 0.8236, 0.2335, 0.796], ["Si", 0.2786, 0.3083, 0.6774], ["O", 0.792, 0.7062, 0.724], ["O", 0.1808, 0.3577, 0.8632], ["Si", 0.1618, 0.1706, 0.9516], ["Si", 0.6503, 0.1694, 0.6174], ["Si", 0.0349, 0.5576, 0.7363], ["O", 0.6583, 0.8113, 0.6062], ["O", 0.813, 0.8506, 0.6807], ["O", 0.5318, 0.1006, 0.7188], ["Sr", 0.2671, 0.9648, 0.9311], ["O", 0.1421, 0.79, 0.9664], ["O", 0.4625, 0.97, 0.9595], ["Sr", 0.1019, 0.3904, 0.9119], ["Sr", 0.5493, 0.3814, 0.6366], ["Si", 0.1775, 0.1977, 0.6175], ["O", 0.5397, 0.6405, 0.6474], ["O", 0.6417, 0.9121, 0.9052], ["O", 0.0358, 0.0222, 0.9637], ["Sr", 0.3527, 0.5218, 0.7469], ["Sr", 0.1509, 0.1144, 0.8665], ["Si", 0.6709, 0.6632, 0.9538], ["O", 0.9019, 0.2041, 0.6718], ["O", 0.4231, 0.4158, 0.8867], ["O", 0.0289, 0.6424, 0.6496], ["O", 0.674, 0.3516, 0.9592], ["Sr", 0.0103, 0.3931, 0.8308], ["O", 0.5156, 0.5269, 0.6029], ["O", 0.8355, 0.1404, 0.9601], ["O", 0.7905, 0.161, 0.6079], ["Sr", 0.3948, 0.8447, 0.7178], ["Sr", 0.0653, 0.4196, 0.6488], ["O", 0.4026, 0.1628, 0.8525], ["O", 0.7953, 0.7211, 0.8425], ["Sr", 0.101, 0.0565, 0.7822], ["O", 0.6865, 0.6459, 0.9219], ["O", 0.0127, 0.518, 0.6051], ["O", 0.3435, 0.1155, 0.7869], ["O", 0.5128, 0.0259, 0.6059], ["Sr", 0.8575, 0.9896, 0.9269], ["Sr", 0.8317, 0.0031, 0.6425], ["O", 0.2031, 0.6277, 0.7344], ["Si", 0.7153, 0.7805, 0.7071], ["Sr", 0.6641, 0.6232, 0.8], ["Sr", 0.4986, 0.3529, 0.9267], ["Si", 0.5195, 0.6659, 0.6155], ["O", 0.1424, 0.1606, 0.9191], ["O", 0.2878, 0.6452, 0.9662], ["O", 0.9725, 0.4908, 0.8806], ["O", 0.1896, 0.2437, 0.7041], ["O", 0.3793, 0.6713, 0.6073], ["O", 0.8753, 0.9504, 0.8724], ["Sr", 0.4176, 0.736, 0.8176], ["Sr", 0.3358, 0.8905, 0.6462], ["O", 0.0414, 0.9347, 0.7337], ["Sr", 0.6606, 0.1519, 0.9341], ["O", 0.1811, 0.2226, 0.6502], ["O", 0.9546, 0.5009, 0.7076], ["O", 0.5246, 0.527, 0.9637], ["O", 0.5422, 0.3686, 0.8039], ["Si", 0.4531, 0.274, 0.7779], ["O", 0.1674, 0.3125, 0.9623], ["O", 0.309, 0.4738, 0.6738], ["O", 0.5139, 0.6884, 0.7775], ["O", 0.2258, 0.9398, 0.8809], ["O", 0.5493, 0.6498, 0.7003], ["O", 0.0351, 0.0513, 0.6085], ["O", 0.7519, 0.2912, 0.8519], ["O", 0.163, 0.3277, 0.6054], ["Si", 0.895, 0.2669, 0.7666], ["O", 0.8702, 0.6566, 0.6072], ["O", 0.3182, 0.1974, 0.6071], ["O", 0.6636, 0.8033, 0.9622], ["O", 0.5427, 0.0048, 0.7691], ["O", 0.4194, 0.3018, 0.6771], ["Si", 0.9253, 0.783, 0.7462], ["O", 0.407, 0.7499, 0.6733], ["Sr", 0.5608, 0.1417, 0.8134], ["Si", 0.8544, 0.8904, 0.8407], ["Si", 0.5993, 0.1358, 0.7488], ["Sr", 0.0093, 0.7504, 0.6904], ["O", 0.7697, 0.2006, 0.7425], ["Si", 0.0113, 0.6562, 0.6177], ["Sr", 0.3123, 0.1173, 0.7173], ["O", 0.6259, 0.1859, 0.6488], ["O", 0.3376, 0.5992, 0.8891], ["Sr", 0.1871, 0.7054, 0.8701], ["O", 0.0135, 0.5139, 0.9628], ["O", 0.814, 0.6766, 0.9661], ["O", 0.9948, 0.6808, 0.7457], ["Si", 0.1568, 0.6588, 0.9551], ["Si", 0.3424, 0.4814, 0.8691], ["O", 0.4715, 0.0953, 0.9008], ["Sr", 0.5778, 0.3979, 0.854], ["Sr", 0.7507, 0.2711, 0.6927], ["O", 0.846, 0.239, 0.8982], ["O", 0.4521, 0.5603, 0.8439], ["O", 0.4484, 0.9502, 0.8536], ["O", 0.1879, 0.6141, 0.828]]}, "definitions": "The barrier for holes is the channel's valence edge less the insulator's, and that for electrons is the insulator's conduction edge less the channel's. By our own rule, the glass's valence edge passes over one filled level for every 20 anions, which in oxides usually puts it 0.2 to 0.7 eV under the highest, and with nitrogen can put it further. Its conduction edge passes over up to as many empty levels that are spread over fewer than ten atoms.", "run_times": ["r²SCAN and HSE06 on the channel's crystal (4 atoms): 11 s on 16 vCPUs (Intel Xeon).", "melt, quench and vibrations of the glass with PET-MAD, 6 runs (108 atoms): 1,565 to 3,192 s each on 4 vCPUs (AMD EPYC).", "r²SCAN relaxation of the glass in the DFT code, 6 runs (108 atoms): 127 to 496 s each on 16 vCPUs (AMD EPYC, Intel Xeon).", "levels of the glass in the DFT code, once with HSE06 and twice with dielectric-dependent PBE0, 6 runs (108 atoms): 203 to 370 s each on 16 vCPUs (AMD EPYC, Intel Xeon).", "melt and quench of the insulator on the channel with PET-MAD, 10 runs (290 atoms): 1,551 to 13,207 s each on 16 vCPUs (AMD EPYC).", "r²SCAN relaxation of the stack in the DFT code, 10 runs (380 atoms): 434 to 940 s each on 16 vCPUs (AMD EPYC, Intel Xeon)."]}